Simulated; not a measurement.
{"formula": "CsHg2S2Cl", "space_group": "Pmmn", "property": "orbital make-up of the electronic states", "method": {"name": "r²SCAN+rVV10, with Löwdin's projections of the states", "program": "our DFT code", "known_error": "In our tests on 61 crystals, our DFT code and VASP agreed within 0.05 eV on a centre and 1 point on a share nine times in ten, but another choice of orbitals often changes a share by 10 to 60% of itself, and typically moves a centre by 0.1 eV, or by 0.3 for an early metal's d and 0.7 for a metal's p."}, "notes": ["Our DFT code projects the states on free atoms' orbitals, made orthogonal by Löwdin's method, and our own script averages over energy, so counts and shares are approximate.", "A shell's centre is the mean energy of the middle 80% of its filled states, over all its element's atoms, and its marks are the means around their 10% and 90% points. Its count includes its share of the bonds, so a formally empty shell has one too.", "Energies are from the valence-band top, and states are counted down to −17 eV. A shell may have gaps between its marks, so its centre is a mean and needn't be a level. Weight in a distant band can pull a mark far out, and the centre too.", "The shares of the highest filled and the lowest empty state are means over any states that are degenerate with them. Those within 0.3 eV can differ, since a flatter band nearby can outweigh that state.", "The empty d shell of Cs isn't projected on, so the other atoms' shares take in part of that weight.", "These states are calculated without spin–orbit coupling, which would split Cs 5p and Hg 5d.", "The remaining notes are on the crystal's structure and ground state.", "The gap in r²SCAN+rVV10 is typically 20 to 30% too narrow, by our tests."], "caution": "Some of these results are doubtful; see the notes after them.", "structure": {"origin_choice": 2, "cell": {"a": 5.453, "b": 6.61, "c": 10.257}, "sites": [["Cs", "2a", 0.25, 0.25, 0.0019], ["Hg", "4e", 0.25, 0.0007, 0.6408], ["S", "2a", 0.25, 0.25, 0.4781], ["S", "2b", 0.25, 0.75, 0.8027], ["Cl", "2b", 0.25, 0.75, 0.1974]], "relaxed_in": "r²SCAN+rVV10", "starting_structure": "a calculated one from the Alexandria database"}, "values": {"filled_shells": {"Cs 5p": {"electrons_per_atom": 6.0, "centre_eV": -7.26, "lower_mark_eV": -7.6, "upper_mark_eV": -6.7}, "Hg 5d": {"electrons_per_atom": 9.9, "centre_eV": -6.15, "lower_mark_eV": -7.1, "upper_mark_eV": -5.3}, "S 3p": {"electrons_per_atom": 4.9, "centre_eV": null, "lower_mark_eV": null, "upper_mark_eV": -0.2}, "Cl 3p": {"electrons_per_atom": 5.8, "centre_eV": -1.05, "lower_mark_eV": -1.8, "upper_mark_eV": -0.8}}, "shares_within_0.3_eV_of_the_valence_band_top_percent": {"S 3p": 84, "Hg 5d": 6, "Cl 3p": 6, "the rest": 4}, "shares_within_0.3_eV_of_the_conduction_band_bottom_percent": {"S 3p": 34, "Hg 5d": 5, "Cl 3p": 1, "the rest": 60}, "shares_of_the_highest_filled_state_percent": {"S 3p": 81, "Cl 3p": 10, "Hg 5d": 7, "the rest": 3}, "shares_of_the_lowest_empty_state_percent": {"S 3p": 33, "Hg 5d": 9, "the rest": 57}}, "ground_state": {"method": "r²SCAN+rVV10", "program": "our DFT code", "energy_above_hull_meV_per_atom": 108, "magnetic_order": "none"}, "notes_on_the_results": {"notes": ["Part of S 3p lies far down, among the s bands, which pull its lower mark down to −5.6 eV, and can pull its centre too, which comes out at −1.85 eV, so neither is given as a value.", "The highest energy at which Cs 5p holds most of the states is −6.96 eV, with no empty range between that and the next filled states.", "The rest of the states lies in shells that aren't named, such as most elements' outer s, or in no orbital, as between the atoms. At the conduction-band bottom it is so large that the named shells are a poor description. Most metals' empty p shells aren't projected on, so their neighbours' counts and shares take in part of that weight.", "The remaining notes are on the crystal's structure and ground state.", "The crystal's relaxation began in space group P2_1/m with 12 atoms in the primitive cell, and ended within 0.03 Å of the higher symmetry of space group Pmmn."]}, "run_times": {"this_property": ["Our DFT code, r²SCAN+rVV10 single point with density of states (12 atoms, 60 k-points, 540-point k-mesh for the density of states): 19 s on 16 vCPUs (AMD EPYC)."]}}